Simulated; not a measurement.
{"formula": "Ba3AuGa", "space_group": "C2/m", "property": "magnetic ground state among collinear orders", "method": {"name": "r²SCAN", "program": "dft", "known_error": "On metals with no moment on V to Ni or in an f shell in our tests, it told rightly whether a magnet has a net moment or is an antiferromagnet in 4 of 7, gave moments to 7 of 18 that have no magnetic order, and made weak magnets' moments several times too large. Its competing phases and elements may have used any of our builds. Put on one zero, their energies agreed within 0.13 meV per atom in nine of ten, but about one magnetic run in fifty ended in another state."}, "notes": ["The moments are spins alone, and a site's is that within a sphere whose radius is about 0.4 of its atom's shortest bond.", "The values with spin–orbit coupling rest on a further run, with no atom moved and the spins started along c. All the others leave it out.", "The polarisation is averaged over about 0.1 eV."], "caution": "Some of these results are doubtful; see the notes after them.", "structure": {"cell": {"a": 19.775, "b": 4.348, "c": 10.096, "beta": 100.38}, "sites": [["Ba", "4i", 0.0597, 0, 0.3604], ["Ba", "4i", 0.2153, 0, 0.6927], ["Ba", "4i", 0.4012, 0, 0.0483], ["Au", "4i", 0.427, 0, 0.3872], ["Ga", "4i", 0.2291, 0, 0.0439]], "relaxed_in": "r²SCAN", "starting_structure": "a calculated one from the Alexandria database"}, "values": {"magnetic_order": "ferromagnetic", "kind_of_order_is_decided_in_this_method": false, "net_moment_μB_per_formula_unit": 0.2, "magnetisation_T": 0.011, "site_moments_μB": {"Au": -0.03}, "spin_polarisation_at_fermi_level_percent": 7, "with_spin_orbit": {"net_spin_moment_μB_per_formula_unit": 0.23}, "without_it_on_the_same_k_points": {"net_spin_moment_μB_per_formula_unit": 0.14}, "list_of_orders": [{"order": "parallel spins", "energy_meV_per_magnetic_atom": 0}, {"order": "no moments", "energy_meV_per_magnetic_atom": 22}]}, "ground_state": {"method": "r²SCAN", "program": "dft", "energy_above_hull_meV_per_atom": 60}, "notes_on_the_results": {"notes": ["By their coarse meshes of k-points, the list's energies can be several meV off.", "The magnetic order is undecided, since a rougher run with opposed spins, which are slight within the atomic spheres, ended near or below parallel spins and wasn't followed up. The values are for the lowest of the other states. DFT often gives a metal weak moments that the real one lacks, so this one's may not be real.", "No state is clearly lower than this one, of those found from eight collinear starts. The list's distances and energies, per Au, are from rougher runs with fewer k-points, on the structure relaxed from parallel spins. With the two compared states relaxed and with the full k-points, the best other state lies 19.8 meV per Au higher. Most of the moment lies outside the spheres of the atoms that count as magnetic, so these energies aren't couplings between those atoms' spins. One rougher run, whose opposed spins are slight within the atomic spheres, ended 1.9 meV per Au above parallel spins, and isn't counted among the other states. So parallel spins may lead by less or not at all.", "Its states at the Fermi level have no value with spin–orbit coupling, since the ground state and the further runs with it and without it don't all have the same net moment, which may or may not be the coupling's doing."]}}